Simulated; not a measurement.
{"formula": "Ag3PtF7", "space_group": "Cm", "property": "refractive index and optical absorption", "method": {"name": "r²SCAN by independent particles, moved to HSE06's gap, without excitons, local fields, phonons or spin–orbit coupling", "program": "dft", "known_error": "In our tests on 54 crystals with direct gaps over 1.2 eV, it missed the refractive index measured below the gap by 3% on average, while Abbe numbers were about a quarter too high, and absorption near the edge was often only half the measured."}, "notes": ["If p, d or f levels of Pt form a band edge, spin–orbit coupling mixes them, which can brighten a weak or forbidden transition, though not one that parity forbids, and can shrink the spread between polarisations.", "If this gap lies between the filled and the empty d levels of Pt, excitations within that shell can absorb light far below it.", "The onsets share the error of HSE06's gap. We have no test on such crystals, and in our tests on nine compounds of Pd, Pt or Ir without moments, none an oxide, fluoride or chloride, HSE06 missed the measured gap by 0.3 eV on average, either way.", "The remaining notes are on the crystal's structure and ground state.", "r²SCAN puts Cu's and Ag's filled d levels too high, so such a compound's gap is typically 1 to 2 eV too narrow, and can close."], "caution": "Some of these results are doubtful; see the notes after them.", "structure": {"cell": {"a": 8.013, "b": 7.73, "c": 5.826, "beta": 118.15}, "sites": [["Ag", "2a", 0, 0, 0], ["Ag", "4b", 0.0078, 0.2309, 0.4014], ["Pt", "2a", 0.5022, 0, 0.9139], ["F", "2a", -0.0004, 0, 0.6179], ["F", "2a", 0.3703, 0, 0.1242], ["F", "2a", 0.6438, 0, 0.7187], ["F", "4b", 0.1605, 0.3144, 0.1427], ["F", "4b", 0.347, 0.1829, 0.6854]], "relaxed_in": "r²SCAN", "starting_structure": "a calculated one from the Alexandria database"}, "values": {"refractive_index_at_long_wavelengths": 1.87, "electronic_permittivity": 3.48, "refractive_index_at_589_nm": 1.94, "refractive_index_at_589_nm_by_polarisation": {"along b": 1.91, "at 24° from a": 1.92, "at 52° from c": 1.99}, "birefringence_at_long_wavelengths": 0.051, "birefringence_at_589_nm": 0.076, "abbe_number": 13, "onset_of_direct_absorption_at_1_per_μm_eV": 3.25, "onset_above_band_gap_eV": 0.44, "onset_of_direct_absorption_at_10_per_μm_eV": 3.49, "direct_absorption_at_589_nm_per_μm": 0, "efficiency_of_an_ideal_solar_cell_0.5_μm_thick_by_direct_absorption_percent": 2.4}, "ground_state": {"method": "r²SCAN", "program": "dft", "energy_above_hull_meV_per_atom": 22, "magnetic_order": "none"}, "notes_on_the_results": {"notes": ["Every transition is moved up by 1.36 eV, which makes the least direct gap 3.00 eV, as in HSE06. The band gap in HSE06 is 2.81 eV, and without phonons nothing is absorbed between the two.", "The transition across r²SCAN's least direct gap, at Γ, is forbidden or nearly so: its Kane energy 2|p|²/m is under 0.01 eV. No transition at that point up to 3.0 eV higher has a mean Kane energy of 1 eV.", "Some polarisation reaches 1 per μm at 3.23 eV, and at 3.35 eV all of them do, a spread of 0.12 eV. The first polarisation lies perpendicular to the bc plane and the last at 3° from c, 88° apart.", "Up to 10 eV, the mean ε₂, smoothed, has peaks of 2.4 at 3.7 eV, 2.9 at 4.5 eV, 4.2 at 8.0 eV and 5.1 at 8.8 eV.", "Sunlight (AM1.5G) offers 3.0 mA/cm² above the band gap of 2.81 eV, of which a film 500 nm thick on a mirror, with no reflection at its front, absorbs 1.1 by direct transitions. With only the radiative loss of a perfect absorber with that gap, a film's efficiency would be 2.4%.", "Spin–orbit coupling, which is left out, narrows the least direct gap by 0.06 eV, and may move the onsets by as much.", "The remaining notes are on the crystal's structure and ground state.", "The crystal's relaxation moved far from the starting structure."]}, "run_times": {"this_property": ["HSE06 single point with band energies (11 atoms, 100 k-points, bands at 6 k-points): 54 s on 16 vCPUs (AMD EPYC).", "r²SCAN single point with independent-particle optics, 2 runs (11 atoms, 100 k-points): 24 s (1 k-point for the optics, 22 empty bands) and 4.5 min (40 empty bands) on 4 vCPUs (AMD EPYC).", "Together these used 34 vCPU-minutes."]}}